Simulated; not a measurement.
{"formula": "Cd4Te3Se", "space_group": "P-43m", "property": "point defect", "of": {"defect": "Se vacancy"}, "method": {"name": "r²SCAN+rVV10 supercell at one k-point, searched from several starting structures in PBEsol, corrected for its size, and set against HSE06's band edges", "program": "VASP 6.6.1, with our DFT code for the band edges and the permittivity, and pydefect 0.10.1 for the correction", "known_error": "Seven anion vacancies' levels were 0.6 eV from measured ones on average; formation energies were 0.5 eV off for Schottky and Frenkel pairs, nearly all in halides, and a like calculation of neutral oxygen vacancies was 0.8 eV off."}, "notes": ["Charges from +2 to 0 were calculated, in a supercell of 48 atoms whose images lie 11.1 Å apart. There, at one mean-value k-point, away from Γ, VASP relaxed seven defect structures with PBEsol, and then, with r²SCAN+rVV10, the best at each charge that the defect held. A relaxation stops, often at its first step in the second functional, once it is predicted to gain under 4 meV more in the first or 8 meV in the second, and that gain is counted. One that runs out of steps may have up to 50 meV left. The size correction (after Kumagai and Oba) uses a static permittivity of 10.5.", "The remaining notes are on the crystal's structure and ground state.", "Without spin–orbit coupling, a narrow gap in r²SCAN+rVV10 of a compound of Sb, Te, Hg or Tl can be too wide as well as too narrow.", "With spin–orbit coupling a gap in r²SCAN+rVV10 is usually too narrow, so it needn't be nearer the real one than the gap without."], "caution": "Some of these results are doubtful; see the notes after them.", "structure": {"cell": {"a": 6.414}, "sites": [["Cd", "4e", 0.2409, 0.2409, 0.2409], ["Te", "3c", 0, 0.5, 0.5], ["Se", "1a", 0, 0, 0]], "relaxed_in": "r²SCAN+rVV10", "starting_structure": "an ordered model of a disordered alloy, made by putting other elements into a structure from the Materials Project or the Crystallography Open Database and relaxing it with the learned potential PET-OMat"}, "values": {"host_band_gap_eV": 1.44, "stable_charges": [2, 0], "further_charges_may_be_stable": true, "transition_levels": [{"charges": "+2/0", "above_valence_band_eV": 0.88, "below_conduction_band_eV": 0.56}], "formation_energy_with_fermi_level_at_valence_band_top_eV": {"+2": -0.09, "0": 1.67}, "formation_energy_with_fermi_level_in_mid_gap_eV": 1.35, "growth_for_these_energies": {"favours_the_defect": "most", "chemical_potentials_from_elements_at_0_K_eV": {"Se": -1.45}, "in_equilibrium_with": ["the phases into which the crystal would decompose, in its place", "elemental Cd", "solid CdTe from the Materials Project"]}, "opposite_growth": {"chemical_potentials_from_elements_at_0_K_eV": {"Se": -0.42}, "in_equilibrium_with": ["the phases into which the crystal would decompose, in its place", "elemental Te", "solid CdSe from the Materials Project"], "adds_to_formation_energy_eV": 1.03}}, "ground_state": {"method": "r²SCAN+rVV10", "program": "our DFT code", "energy_above_hull_meV_per_atom": 11, "magnetic_order": "none"}, "notes_on_the_results": {"notes": ["Aligned by the mean electrostatic potential, HSE06's valence-band top lies 0.23 eV below r²SCAN+rVV10's, and its conduction-band bottom 0.21 eV above r²SCAN+rVV10's, whose gap is 1.01 eV with the supercell's settings. These values leave out spin–orbit coupling, which narrows the ground state's gap by 0.23 eV. Unless it is said below, a deep level stays put while those edges move, so its depth changes by that edge's shift.", "The level (+2/0) takes more than one electron at once (negative U), and there the charge +1 lies 0.51 eV higher by a hydrogen-like estimate.", "At a charge of +2, its 4 nearest Cd (at first 2.68 Å away) move about 0.9 Å outwards. At a charge of 0, its 4 nearest Cd (at first 2.68 Å away) move by up to 0.8 Å outwards and 0.7 Å inwards.", "These energies put the crystal 11 meV per atom above its competing phases of other formulas, which is within the functional's error, so it is taken as level with them, which narrows the chemical potentials' range or fixes them.", "No run was made at a negative charge, since the search stops where PBEsol shows no level of the defect's own for more electrons, so such a state isn't ruled out.", "With the Fermi level less than 0.04 eV above the valence-band top its energy is below zero, so it would form until it had pushed the Fermi level back.", "Another form of this crystal is 3 meV per atom lower, so this one may be unstable to a distortion that this supercell can't hold."]}, "run_times": {"this_property": ["Our DFT code, r²SCAN single point, 2 runs (8 atoms): 7 s (32 k-points) and 11 s (128 k-points) on 4 vCPUs (AMD EPYC).", "Our DFT code, r²SCAN single point with band energies, 3 runs (8 atoms): from 4 s (32 k-points, bands at 2 k-points) to 10 s (5×5×5 k-mesh, bands at 4 k-points) on 4 vCPUs (AMD EPYC), summing to 21 s.", "Our DFT code, HSE06 single point (8 atoms, 54 k-points): 25 s on 16 vCPUs (AMD EPYC).", "Our DFT code, r²SCAN DFPT Γ-point phonons, permittivity and Born charges with their ground state (8 atoms, 5×5×5 k-mesh, 7×7×7 k-mesh for the density and further k-points of its own for the field's response): 68 s on 16 vCPUs (AMD EPYC).", "pydefect, finite-size charge corrections, 7 runs: 2 to 3 s each on 4 vCPUs (AMD EPYC), summing to 16 s.", "Its runs, timed or not, include those on the perfect crystal, and any on an element, but not those behind its hull of competing phases."]}}